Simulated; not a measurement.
{"film": "amorphous In–Ga oxide (In:Ga = 2:1)", "defect": "an oxygen vacancy", "method": "Plane-wave PAW DFT in VASP 6.6.1, with the potentials In_d, Ga_d_GW, Zn, O and H, at 450 eV, in a periodic amorphous cell of about 72 metal atoms, made self-consistent at the one k-point (¼, ¼, ¼). Each run begins with a rough one in PBEsol, which in a charged cell gives a BRMIX warning, as it starts from neutral atoms. Every run is a single point at a structure that r²SCAN relaxed in our DFT code, in a cell that a learned potential had quenched. A defect's structure is a minimum from a search about one site. It needn't be the lowest there, nor its charge the stable one. The cell has one defect for about 100 O, and a uniform background cancels any charge. Its O are matched to the perfect film's by the least movement, which also names any vacant site, and a distance from the defect is from the nearest of that site and its H. The O K edge is the absorption of X-rays by one O's 1s electron, in the dipole approximation, as the mean of three polarisations. The cell is made self-consistent, without spin, with a whole 1s electron or half of one taken from that O and from the cell, in the meta-GGA r²SCAN or LAK. With that density held, the empty levels are found at four special k-points. A line's energy is its level, plus the cost in total energy of the whole hole in the same functional, plus one constant for each method, which puts crystalline ZnO's highest peak at 537.6 eV, the median of seven published spectra, which span 1.1 eV. Lines are Gaussians, 1 eV wide at half height, and there are no vibrations or excitations of a second electron. Everything is for 528 to 548 eV. The edge is where the cross-section first reaches 0.25 Mb, the mean energy is weighted by it, and a peak is a maximum that stands out by 3% of the highest. An initial-state shift is the depth of r²SCAN's 1s level with no hole, less the mean in the perfect cell. For that, the levels of the half of the atoms that lie furthest from the defect are aligned with the perfect cell's. The O is the hydroxyl's, or at a vacancy the one within 4 Å whose level the vacancy changes most, up or down. It's compared with the O at the same site of the perfect film. A film's spectrum would be the mean over all its O. In, Ga and Zn count as bonded to O within 2.65, 2.35 and 2.5 Å, and to H within 2.45, 2.2 and 2.25, and H to O within 1.3.", "film's_making": "The film is modelled by 8 cubic, periodic and stoichiometric cells of 180 atoms, with no surface and no hydrogen of their own. A learned potential cooled each from a melt, at 10 K/ps from 1,900 to 700 K, at no pressure. r²SCAN relaxed the cells to zero pressure, though a cube keeps a shear stress of about 1 GPa, and aged them: it put a vacancy (neutral, and +2) or a proton at each O, or a hydride beside each metal atom, relaxed, undid that and relaxed again, and kept any form that was over 0.04 eV lower with no O–O or metal–metal bond. A wider search can still find lower ones. A sputtered or ALD film isn't made so, and its structure may differ.", "known_errors": "At three sites in r²SCAN with a whole hole, a 3×3×3 mesh in place of the four k-points changed the cross-section by 1% on average, and moved the edge and peaks by at most 0.1 eV, though a faint peak can come or go. No larger cell was tried, and no second code has repeated a spectrum.", "lab_check": "Six measured peaks of crystalline β-Ga₂O₃, In₂O₃ and Mg(OH)₂ were compared with our nearest ones. On the scale that we had fixed beforehand, from the highest peaks of ZnO and MgO, r²SCAN's with a whole hole were 1.0 eV off on average, or 30% of the peaks' spacing, which misses our bar of 15%. That matched different peaks of MgO, so after seeing the spectra we set the scale here on ZnO alone. On it the miss is 0.5 eV (15%) with a whole hole in either functional, which is no fresh test. Half a hole does as well on the oxides, but gives no separate first peak in the hydroxide. The heights weren't checked, and we found no measured spectrum of a film like these or of a defect.", "series": "O K edges: oxygen vacancies in amorphous In–Ga oxide (In:Ga = 2:1)", "cell": {"name": "cell 6, site 120", "atoms_with_no_defect": "In48 Ga24 O108", "side_Å": 13.28, "film's_density_g/cm³": 6.44}, "charge": "0", "metals_about_the_vacant_site_in_the_perfect_film": "In2Ga", "atoms_within_4_Å_of_the_defect_or_described_below,_by_their_numbers_in_this_cell,_xyz_in_Å": "the vacant site: 0.00 0.00 0.00; In 27: -0.12 1.91 0.02; In 26: 0.75 -0.77 1.75; Ga 71: -2.04 -0.72 -0.21; O 165: -1.16 -1.77 1.17; O 164: -2.23 1.15 -0.69; O 118: -0.03 0.79 2.92; O 97: -1.88 -1.81 -1.72; O 114: 1.67 2.43 1.08; O 119: 2.94 -0.36 1.22; O 140: -0.93 0.63 -3.28; O 88: 0.38 3.10 -1.57; In 23: 3.24 1.46 0.20; In 42: -0.43 -1.35 -3.30; O 80: -1.23 3.16 1.35; O 117: -3.55 -0.66 0.86; O 126: 1.17 -2.86 2.32; In 4: -1.80 1.83 2.89; O 176: 3.07 1.39 -1.92", "about_this_form": ["In r²SCAN this form's highest filled level lies over the conduction edge or within 0.3 eV of it, so in a larger cell the band may take its electrons."], "O": "atom 165", "is": "the most changed O within 4 Å", "neighbours_(and_how_many_O_each_metal_has)": "Ga at 1.95 Å (4 O), In at 2.23 Å (6 O), In at 2.24 Å (5 O), In at 2.35 Å (6 O)", "from_the_defect_Å": 2.42, "in_the_perfect_film": "Ga at 2.08 Å (5 O), In at 2.14 Å (6 O), In at 2.19 Å (6 O), In at 2.22 Å (6 O)", "moved_from_there_Å": 0.26, "initial-state_shift_in_r²SCAN_eV": 0.54, "of_which_the_change_from_the_perfect_film_eV": 0.54, "absorption_in_the_perfect_film": {"cross-section_in_Mb_at_every_0.5_eV_from_528_eV": {"r²SCAN, whole hole": "0.00 0.00 0.00 0.00 0.00 0.01 0.05 0.14 0.29 0.50 0.90 1.30 1.13 0.78 0.64 0.56 0.50 0.54 0.67 0.79 0.84 0.85 0.81 0.72 0.63 0.54 0.49 0.45 0.38 0.31 0.28 0.27 0.27 0.30 0.34 0.36 0.36 0.36 0.35 0.32 0.32", "r²SCAN, half a hole": "0.00 0.00 0.00 0.00 0.01 0.04 0.11 0.20 0.29 0.47 0.87 1.28 1.19 0.93 0.77 0.62 0.56 0.62 0.76 0.89 0.97 1.03 1.02 0.92 0.79 0.73 0.70 0.63 0.50 0.40 0.34 0.32 0.33 0.37 0.40 0.41 0.41 0.40 0.37 0.35 0.37", "LAK, whole hole": "0.00 0.00 0.00 0.00 0.00 0.02 0.06 0.15 0.30 0.51 0.92 1.31 1.12 0.77 0.63 0.54 0.47 0.52 0.64 0.74 0.78 0.78 0.74 0.67 0.60 0.52 0.48 0.44 0.38 0.32 0.29 0.27 0.27 0.30 0.34 0.35 0.35 0.34 0.33 0.32 0.32"}, "peaks_in_eV_(and_Mb)": {"r²SCAN, whole hole": "533.6 (1.32), 538.4 (0.85), 546.4 (0.36)", "r²SCAN, half a hole": "533.6 (1.31), 538.6 (1.04), 546.0 (0.41)", "LAK, whole hole": "533.6 (1.32), 538.4 (0.79)"}, "edge_eV": {"r²SCAN, whole hole": 531.87, "r²SCAN, half a hole": 531.78, "LAK, whole hole": 531.83}, "mean_energy_eV": {"r²SCAN, whole hole": 538.36, "r²SCAN, half a hole": 538.54, "LAK, whole hole": 538.32}}, "absorption_with_the_defect": {"cross-section_in_Mb_at_every_0.5_eV_from_528_eV": {"r²SCAN, whole hole": "0.00 0.00 0.00 0.00 0.01 0.04 0.13 0.30 0.50 0.67 1.06 1.33 1.06 0.66 0.53 0.54 0.52 0.48 0.53 0.61 0.67 0.73 0.78 0.76 0.68 0.55 0.45 0.41 0.35 0.29 0.28 0.26 0.26 0.28 0.30 0.35 0.38 0.38 0.37 0.36 0.34", "r²SCAN, half a hole": "0.00 0.00 0.00 0.01 0.05 0.13 0.24 0.41 0.50 0.69 1.11 1.44 1.22 0.86 0.68 0.63 0.57 0.56 0.65 0.74 0.80 0.88 0.91 0.93 0.85 0.70 0.62 0.51 0.42 0.37 0.33 0.31 0.31 0.33 0.37 0.42 0.42 0.41 0.40 0.37 0.37", "LAK, whole hole": "0.00 0.00 0.00 0.00 0.01 0.05 0.15 0.33 0.50 0.69 1.11 1.34 0.99 0.62 0.53 0.53 0.49 0.45 0.49 0.58 0.62 0.68 0.73 0.71 0.65 0.53 0.44 0.39 0.34 0.30 0.28 0.27 0.27 0.28 0.31 0.35 0.38 0.36 0.35 0.35 0.34"}, "peaks_in_eV_(and_Mb)": {"r²SCAN, whole hole": "533.5 (1.33), 539.0 (0.78), 546.1 (0.38)", "r²SCAN, half a hole": "533.5 (1.44), 539.4 (0.93), 545.7 (0.43)", "LAK, whole hole": "533.4 (1.34), 539.0 (0.73)"}, "edge_eV": {"r²SCAN, whole hole": 531.37, "r²SCAN, half a hole": 531.03, "LAK, whole hole": 531.3}, "mean_energy_eV": {"r²SCAN, whole hole": 538.17, "r²SCAN, half a hole": 538.15, "LAK, whole hole": 538.12}}, "change_from_the_perfect_film_eV": {"edge": {"r²SCAN, whole hole": -0.5, "r²SCAN, half a hole": -0.75, "LAK, whole hole": -0.53}, "mean energy": {"r²SCAN, whole hole": -0.2, "r²SCAN, half a hole": -0.39, "LAK, whole hole": -0.2}}, "run_times": ["r²SCAN ground state, with core levels and field gradients, in VASP, 2 runs (179 to 180 atoms): 430 to 545 s each on 16 vCPUs (AMD EPYC, Intel Xeon).", "r²SCAN single point with a core hole, and its absorption at that density, in VASP, 2 runs (179 to 180 atoms): 1,910 to 4,185 s each on 16 vCPUs (AMD EPYC).", "r²SCAN single point with half a core hole, and its absorption at that density, in VASP, 2 runs (179 to 180 atoms): 1,866 to 2,099 s each on 16 vCPUs (Intel Xeon).", "LAK single point with a core hole, and its absorption at that density, in VASP, 2 runs (179 to 180 atoms): 1,855 to 2,067 s each on 16 vCPUs (AMD EPYC).", "LAK ground state, with core levels and field gradients, in VASP, 2 runs (179 to 180 atoms): 797 to 870 s each on 16 vCPUs (AMD EPYC, Intel Xeon)."]}